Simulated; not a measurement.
{"formula": "ScHfTi2As2", "space_group": "I4mm", "property": "Bader charges", "method": {"name": "r²SCAN, with Bader's analysis of the density", "program": "our DFT code", "known_error": "In our tests on over 100 crystals, our DFT code's and VASP's mean charges of an element differed by 0.01 e in the median, and by about 0.3 e at most, in perchlorates, where our DFT code's match a calculation with all the electrons."}, "notes": ["Sites are numbered by element in the order of the structure's list, and are given only where an element's atoms differ by 0.05 e or more.", "A Bader charge is not an oxidation state: in a salt it's usually smaller, and in an alloy it also counts how the atoms share the space.", "Our own script averages the atoms' charges, and gives any maximum of the density on a bond between two like atoms of a non-metal or metalloid to those atoms.", "Electrons between the atoms, as in an electride, count as an atom's unless the density has a maximum there.", "The values leave out spin–orbit coupling."], "caution": "The crystal's structure or ground state is in some doubt; see the notes after the results.", "values": {"mean_charges_e": {"Sc": 1.47, "Hf": 1.17, "Ti": 0.69, "As": -2.02}, "charges_of_unlike_sites_e": {"As1": -1.97, "As2": -2.06}, "mean_basin_volumes_Å3": {"Sc": 11.4, "Hf": 17.1, "Ti": 13.1, "As": 25.2}}, "structure": {"cell": {"a": 3.781, "c": 14.707}, "sites": [["Sc", "2a", 0, 0, 0], ["Hf", "2a", 0, 0, 0.3569], ["Ti", "4b", 0, 0.5, 0.18], ["As", "2a", 0, 0, 0.5472], ["As", "2a", 0, 0, 0.8117]], "relaxed_in": "r²SCAN", "starting_structure": "a calculated one from the Open Quantum Materials Database"}, "ground_state": {"method": "r²SCAN", "program": "our DFT code", "energy_above_hull_meV_per_atom": 8, "magnetic_order": "antiferromagnetic"}, "notes_on_the_results": {"notes": ["The remaining notes are on the crystal's structure and ground state.", "Only some starts reach its moments, and DFT often gives such a metal moments that the real one lacks, so this one's may not be real.", "In its magnetic order, a distortion shifts atoms by up to 0.02 Å, which is averaged out in the structure that is given."]}, "run_times": {"this_property": ["Our DFT code, r²SCAN single point with Bader charges (24 atoms, 294 k-points, spin-polarised): 8.3 min on 16 vCPUs (AMD EPYC)."]}}